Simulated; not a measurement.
{"fragment": "Ir(CH3NC(CH2)NCH3)", "formula": "IrC4H8N2", "face": "IrSi(011)", "about": "Part of a network of reactions for the thermal atomic layer deposition of IrSi on itself. The slab was cut from the crystal at rev-vdW-DF2's lattice (a = 5.556, b = 3.295, c = 6.265 Å), and is 7.4 Å thick, with its lowest 50% of atoms held and Si outermost. In rev-vdW-DF2 it had the lowest surface energy, by only 1 to 3%, of 38 endings of 9 low-index faces that aren't polar, each in its smallest cell, at chemical potentials midway between those of the film's equilibria with its two neighbouring solids. In rev-vdW-DF2's tests of this slab with Cl, CO and an adatom, a finer k-mesh than the energies' moved an energy of adsorption by up to 0.03 eV (1.6%), and more held layers by 0.07 eV (4.1%), where the percentages are of those energies' mean size.", "method": "Plane-wave PAW DFT. rev-vdW-DF2 made the structures and vibrations, from starts that learned potentials proposed, and r²SCAN+rVV10, optB88-vdW and RPBE are single points on those structures. optB88-vdW is close kin to rev-vdW-DF2, so their agreement shows little, and RPBE has no dispersion, so it binds large fragments too weakly. A star marks what is adsorbed. Each fragment is alone in its cell on a clean face, where a film that grows is crowded and rough. Energies are electronic, with no zero-point energy unless they say so. The slab is Ir48Si48, with its lowest 48 atoms held, in a cell of 1.57 nm² by 25 Å, with a dipole correction. Its k-mesh is 2×2 shifted for structures and 2×2 shifted for energies, which are extrapolated from a Gaussian smearing of 0.2 eV. Each energy had a search for lower electronic states. rev-vdW-DF2's also tested for a magnet, and the other methods have spin only where it found one. Free molecules and solids were relaxed in rev-vdW-DF2 too, in cells and meshes of their own, and each method has one cutoff for them and the slab. Atoms count as bonded within 1.22 times the sum of their covalent radii plus 0.1 Å, and hollows of different stacking aren't told apart. Wavenumbers are with the slab held still, so by the reduced mass the stretch of a bond to one of its atoms is too low, by up to about half where that atom is much the lighter.", "search": "The learned potential PET-MAD relaxed 112 starts, which were made by docking it at random sites. It then tried 96 changes to the lowest. Another learned potential relaxed 144 more starts. DFT relaxed 5 of the proposed structures.", "known_errors": ["Against 9 binding energies of H, O and small molecules on Ru, Rh and Ir, derived from measurements, the mean absolute error was 0.33 eV (29% of the mean size) in rev-vdW-DF2, 0.49 (43%) in r²SCAN+rVV10, 0.33 (29%) in optB88-vdW and 0.29 (25%) in RPBE. In rev-vdW-DF2, all of them were too strong. RPBE's error is mostly that of NH₃ and two alkanes, which it binds too weakly or not at all. In rev-vdW-DF2, 7 differences between them of over 0.2 eV (0.61 on average) were 25% off, and 100% had the right sign. So rev-vdW-DF2 missed our pass mark (0.2 eV and 25%, with differences under 50% off and 85% right in sign). Trends between faces are barely tested. No measured case had a halogen, a precursor or a large ligand, or was on Mo or a compound.", "In all 26 whole reactions that were checked against tabulated enthalpies (of metal halides, carbonyls and RuO₄), all four methods put the way from the gaseous precursor to the film too far uphill, by a mean 1.6 to 1.9 eV a molecule (47% to 57% of the mean size). Their spread doesn't show this error, and how it's shared among the steps is unknown.", "A random 75 early fragments were searched again, about three times as hard and from another seed. In rev-vdW-DF2 that found a state over 0.1 eV lower (3% of a mean formation energy) in 6 of them, by at most 0.8 eV. The larger ones among them had had about 50 to 65 starts on PET-MAD, where later ones have 112."], "first_starts_that_became_something_else_on_PET-MAD": {"Ir* + CH3NC(CH2)NCH3*": 3}, "formation_energy_eV": {"reaction": "Ir(solid) + 4 CH4(g) + 2 NH3(g) → Ir(CH3NC(CH2)NCH3)* + 7 H2(g)", "rev-vdW-DF2": 3.9, "r²SCAN+rVV10": 4.33, "optB88-vdW": 3.72, "RPBE": 5.91, "range": "2.19 eV, 49% of their mean size (0.61 eV without RPBE)", "signs": "agree"}, "in_rev-vdW-DF2": {"bonded": "Ir to 4 Ir and 2 Si; C to 1 Si; N to 1 Si", "bonds_to_the_slab_Å": {"Ir1–Si(s)": [2.26, 2.42], "Ir1–Ir(s)": [2.64, 2.74, 2.74, 2.95], "C2–Si(s)": [1.98], "N6–Si(s)": [1.81]}, "own_bonds_Å": {"C2–C5": 1.48, "C5–N6": 1.4, "N6–C7": 1.48, "Ir1–N11": 2.11, "C5–N11": 1.33, "N11–C12": 1.47}, "bader_charge_e": -1.78, "bader_charges_e": {"Ir1": -0.54, "C2": -0.56, "C5": 0.91, "N6": -1.35, "C7": 0.32, "N11": -1.07, "C12": 0.32}, "work_function_eV": {"clean": 4.95, "with_it": 4.38}, "d_band_centre_of_the_bonded_atoms_when_clean_eV": -2.11, "largest_move_of_a_slab_atom_Å": 0.49, "poses_and_their_eV_above_it_on_the_structures_mesh": [["Ir to 4 Ir and 2 Si; C to 1 Si; N to 1 Si", 0.0], ["Ir to 4 Ir and 2 Si; C to 1 Si; N to 1 Si", 0.12], ["Ir to 4 Ir and 2 Si; C to 1 Si; N to 1 Si", 0.21], ["Ir to 3 Ir and 2 Si; N to 1 Si (×2)", 0.31]], "structure_Å": "Ir1 0.00 0.00 0.75; C2 -3.83 -0.90 2.10; H3 -3.71 -1.85 2.63; H4 -4.70 -0.36 2.48; C5 -2.61 -0.06 2.11; N6 -2.74 1.33 1.92; C7 -1.91 2.17 2.81; H8 -2.08 1.87 3.85; H9 -0.83 2.12 2.59; H10 -2.24 3.21 2.68; N11 -1.38 -0.57 2.23; C12 -1.23 -1.93 2.78; H13 -0.18 -2.08 3.03; H14 -1.84 -2.06 3.68; H15 -1.52 -2.70 2.04; Si(s) -0.02 0.15 -1.66; Ir(s) 1.95 1.28 -0.68; Ir(s) -2.33 -0.20 -1.05; Ir(s) -0.38 -2.18 -0.69; Ir(s) -0.64 2.32 -0.55; Si(s) 1.94 -1.12 0.41; Si(s) -4.22 -1.31 0.20; Si(s) -2.98 1.87 0.21"}, "run_times": ["a search for a fragment's poses with the learned potential PET-MAD (111 atoms): 1,021 s on 16 vCPUs (Intel Xeon).", "relaxations with a learned potential, and not DFT (111 atoms): 18 s on one shared H100.", "rev-vdW-DF2 relaxation of a slab, 6 runs (96 to 111 atoms): 55 to 736 s each on 16 vCPUs (AMD EPYC, Intel Xeon).", "rev-vdW-DF2 single point on a slab, with a search for lower electronic states, 3 runs (96 to 111 atoms): 29 to 273 s each on 16 vCPUs (AMD EPYC).", "r²SCAN+rVV10 single point on a slab, with a search for lower electronic states, 2 runs (96 to 111 atoms): 116 to 247 s each on 16 vCPUs (AMD EPYC, Intel Xeon).", "optB88-vdW single point on a slab, with a search for lower electronic states, 2 runs (96 to 111 atoms): 31 to 51 s each on 16 vCPUs (AMD EPYC).", "RPBE single point on a slab, with a search for lower electronic states, 2 runs (96 to 111 atoms): 21 to 50 s each on 16 vCPUs (AMD EPYC, Intel Xeon).", "rev-vdW-DF2 force constants of an adsorbate by finite differences in the DFT code, 3 runs (111 atoms): 594 to 4,039 s each on 16 vCPUs (AMD EPYC, Intel Xeon)."]}